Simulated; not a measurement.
{"formula": "RbCeSn2Br8", "space_group": "P-1", "property": "magnetic ground state among collinear orders", "method": {"name": "r²SCAN+U (U = 1 eV on Ce)", "program": "dft", "known_error": "On oxides and halides of Ce and uranium we have tested it on only two measured magnets, which are too few to give its error."}, "notes": ["The moments are spins alone, and a site's is that within a sphere whose radius is about 0.4 of its atom's shortest bond.", "The values with spin–orbit coupling rest on a further run, with no atom moved and the spins started along c. All the others leave it out. A small change in Ce's spin doesn't show that the coupling matters little.", "The electrons with a U may settle in several states, and this is the lowest that a search found in this cell. The moment on Ce is the spin alone, without the orbital moment, which opposes the spin and is usually larger.", "In our tests on UO₂, CeO₂ and CeF₃, the gap in r²SCAN+U was about 1 to 3 eV too narrow (against the measured gaps in Chen and Kaltsoyannis, J. Phys. Chem. C 126, 11426, 2022; Lukens et al., Chemical Science, 2023; and Itoh et al., Journal of Luminescence, 2009)."], "caution": "Some of these results are doubtful; see the notes after them.", "values": {"magnetic_order": "ferromagnetic", "kind_of_order_is_decided_in_this_method": false, "net_moment_μB_per_formula_unit": 1.0, "magnetisation_T": 0.025, "site_moments_μB": {"Ce": 1.01}, "with_spin_orbit": {"sizes_of_spin_moments_μB": {"Ce": 1.0}, "net_spin_moment_μB_per_formula_unit": 0.99}, "without_it_on_the_same_k_points": {"sizes_of_spin_moments_μB": {"Ce": 1.01}, "net_spin_moment_μB_per_formula_unit": 1.0}, "list_of_orders": [{"order": "spins opposed in none of the Ce–Ce pairs at 6.70 Å, none at 7.28 Å and all at 9.65 Å", "energy_meV_per_magnetic_atom": -0.9}, {"order": "spins opposed in all of the Ce–Ce pairs at 6.70 Å, all at 7.28 Å and all at 9.65 Å", "energy_meV_per_magnetic_atom": -0.2}, {"order": "spins opposed in none of the Ce–Ce pairs at 6.70 Å, all at 7.28 Å and none at 9.65 Å", "energy_meV_per_magnetic_atom": -0.2}, {"order": "parallel spins", "energy_meV_per_magnetic_atom": 0}]}, "structure": {"cell": {"a": 6.696, "b": 7.282, "c": 9.646, "alpha": 85.1, "beta": 87.58, "gamma": 88.65}, "sites": [["Rb", "1a", 0, 0, 0], ["Ce", "1b", 0, 0, 0.5], ["Sn", "2i", 0.4995, 0.4883, 0.2479], ["Br", "2i", 0.2381, 0.8319, 0.2854], ["Br", "2i", 0.2471, 0.3359, 0.4672], ["Br", "2i", 0.2685, 0.8616, 0.7199], ["Br", "2i", 0.2588, 0.3836, 0.0566]], "relaxed_in": "r²SCAN+U (U = 1 eV on Ce)", "starting_structure": "a calculated one from the Alexandria database"}, "ground_state": {"method": "r²SCAN+U", "program": "dft", "energy_above_hull_meV_per_atom": 54}, "notes_on_the_results": {"notes": ["By their coarse meshes of k-points, the list's energies can be several meV off.", "The magnetic order is undecided, since the lowest states are too close to rank with confidence. One of them has opposed spins and no net moment, and the values are for another.", "This is the lowest state found from nine collinear starts. The list's distances and energies, per Ce, are from rougher runs with fewer k-points, on the structure relaxed from parallel spins. With the full k-points, and relaxed only where that promised a gain, the best other state lies within 0.1 meV per Ce of it. The list leaves out further states, from +0.2 up."]}}